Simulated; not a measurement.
{"formula": "TeS7Br2", "space_group": "Pnma", "property": "Bader charges", "method": {"name": "r²SCAN+rVV10, with Bader's analysis of the density", "program": "our DFT code", "known_error": "In our tests on over 100 crystals, our DFT code's and VASP's mean charges of an element differed by 0.01 e in the median, and by about 0.3 e at most, in perchlorates, where our DFT code's match a calculation with all the electrons."}, "notes": ["Sites are numbered by element in the order of the structure's list, and are given only where an element's atoms differ by 0.05 e or more.", "A Bader charge is not an oxidation state: in a salt it's usually smaller, and in an alloy it also counts how the atoms share the space.", "Our own script averages the atoms' charges, and gives any maximum of the density on a bond between two like atoms of a non-metal or metalloid to those atoms.", "The values leave out spin–orbit coupling.", "The remaining notes are on the crystal's structure and ground state.", "In a crystal of molecules, the gap in r²SCAN+rVV10 was typically 35 to 45% narrower than by G₀W₀ in our tests."], "caution": "The crystal's structure or ground state is in some doubt; see the notes after the results.", "structure": {"cell": {"a": 9.39, "b": 8.853, "c": 13.443}, "sites": [["Te", "4c", 0.1888, 0.25, 0.0947], ["S", "4c", 0.2399, 0.25, 0.7287], ["S", "8d", 0.1491, 0.5652, 0.2792], ["S", "8d", 0.1725, 0.535, 0.5234], ["S", "8d", 0.2391, 0.5354, 0.8955], ["Br", "4c", 0.0011, 0.25, 0.9546], ["Br", "4c", 0.4254, 0.25, 0.2107]], "relaxed_in": "r²SCAN+rVV10", "starting_structure": "a calculated one from the Materials Project"}, "values": {"mean_charges_e": {"Te": 1.12, "S": -0.04, "Br": -0.43}, "charges_of_unlike_sites_e": {"S1": 0.02, "S2": -0.01, "S3": -0.2, "S4": 0.07, "Br1": -0.39, "Br2": -0.47}, "mean_basin_volumes_Å3": {"Te": 25.6, "S": 25.8, "Br": 34.7}}, "ground_state": {"method": "r²SCAN+rVV10", "program": "our DFT code", "energy_above_hull_meV_per_atom": 0, "magnetic_order": "none"}, "notes_on_the_results": {"notes": ["The remaining notes are on the crystal's structure and ground state.", "Learned potentials relaxed some other structures of this formula and put them higher, and DFT didn't calculate them, so one may still be lower."]}, "run_times": {"this_property": ["Our DFT code, r²SCAN+rVV10 single point with Bader charges (40 atoms, 36 k-points): 28 s on 16 vCPUs (AMD EPYC)."]}}